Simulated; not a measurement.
{"formula": "InSe", "space_group": "P-6m2", "property": "pair of antisites", "of": {"defect": "In and Se on each other's sites", "ends_as": "another defect, in which an exchanged atom lies far from the site that it was given", "charge": 0}, "method": {"name": "r²SCAN+rVV10 supercell, relaxed in a fixed cell", "program": "dft", "known_error": "It wasn't checked against measurement; in seven tests a larger cell changed it by up to 0.34 eV, and may change it by more where the two atoms aren't neighbours or leave their sites."}, "notes": ["Two nearby atoms of unlike elements, from among In and Se, were exchanged in a supercell of 72 atoms that repeats every 12.1 Å, and all atoms were relaxed in the fixed cell.", "Only the neutral defect was calculated, though in a crystal with a gap a charged one may cost less.", "An element's sites are numbered in the order in which the structure lists them."], "caution": "Some of these results are doubtful; see the notes after them.", "values": {"energy_to_exchange_two_nearby_atoms_eV": 4.48}, "structure": {"cell": {"a": 4.019, "c": 16.836}, "sites": [["In", "2g", 0, 0, 0.0827], ["In", "2h", "1/3", "2/3", 0.4173], ["Se", "2g", 0, 0, 0.342], ["Se", "2i", "2/3", "1/3", 0.158]], "relaxed_in": "r²SCAN+rVV10", "starting_structure": "a calculated one from the Materials Project"}, "ground_state": {"method": "r²SCAN+rVV10", "program": "dft", "energy_above_hull_meV_per_atom": 0, "magnetic_order": "none"}, "notes_on_the_results": {"notes": ["The cheapest pair that stays exchanged is In1–Se1 (5.93 Å), whose exchange takes 4.48 eV.", "The exchanged In ends 1.6 Å from the site that it was given, so the energy is that of what the swap turns into, and not of a plain pair of antisites. The distances that shorten by 0.4 Å or more, to under 3.6 Å, are 1 In–Se from 3.87 to 2.69 Å, 1 In–In from 4.02 to 3.03 Å, 1 In–Se from 3.87 to 2.81 Å, 1 In–Se from 4.02 to 3.28 Å, 1 In–In from 4.37 to 3.59 Å, 1 In–Se from 4.02 to 3.47 Å and 2 more, which may include new bonds. Besides, 1 Se and 1 In move by 1.0 to 1.6 Å.", "The crystal's gap in r²SCAN+rVV10 is 0.80 eV, and the swap leaves no level deep in it, and no free electrons or holes.", "A learned potential (PET-OMat) gave DFT its first guesses. It also pushed the atoms around this pair to look for other minima, and the lowest that it reached in that way led DFT to the form that counts. Also relaxed: In2–Se2 (4.94 Å) from a pushed guess, 0.01 eV higher; In2–Se2 (4.94 Å) from its first guess, 0.21 eV higher; In1–Se1 (5.93 Å) from its first guess, 0.22 eV higher; In1–Se2 (4.67 Å) from a pushed guess, 0.33 eV higher; In2–Se1 (4.67 Å) from a pushed guess, 0.40 eV higher; In2–Se1 (4.81 Å) from a pushed guess, 0.51 eV higher; In1–Se2 (4.81 Å) from a pushed guess, 0.66 eV higher; In1–Se2 (4.67 Å) from its first guess, 0.92 eV higher; In1–Se2 (4.81 Å) from its first guess, 0.98 eV higher; In2–Se1 (4.67 Å) from its first guess, 1.04 eV higher; In2–Se1 (4.81 Å) from its first guess, 1.22 eV higher. In1–Se2 (2.64 Å), In2–Se1 (2.64 Å) and In1–Se1 (4.37 Å) don't count, since on relaxing one of the two atoms goes back to its own site.", "The remaining notes are on the crystal's structure and ground state.", "At its size, the gap in r²SCAN+rVV10 is typically 20 to 40% too narrow, by our tests, and can be under half the real one."]}, "run_times": {"this_property": ["The learned potential PET-OMat, relaxations of a supercell with an antisite pair, 2 runs (72 atoms): 1.7 min (4 defect positions) and 2.1 min (5 defect positions) on 16 vCPUs (AMD EPYC).", "r²SCAN+rVV10 relaxation in a fixed cell, 17 runs (72 atoms, 2×2×2 k-mesh): from 96 s (5 steps) to 4.5 min (14 steps) on 16 vCPUs (AMD EPYC), summing to 51 min.", "r²SCAN+rVV10 single point, 32 runs (72 atoms): from 55 s to 3.4 min (both of those: 2×2×2 k-mesh, spin-polarised) on 16 vCPUs (AMD EPYC), summing to 65 min.", "r²SCAN+rVV10 single point, 2 runs (8 atoms): 9 s (72 k-points) and 13 s (243 k-points) on 4 vCPUs (AMD EPYC).", "Together these used 32 vCPU-hours.", "Its runs, timed or not, include those on the perfect crystal."]}}